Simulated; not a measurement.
{"formula": "BaGaSn", "space_group": "P6_3/mmc", "property": "Mössbauer parameters", "of": {"nucleus": "119Sn"}, "method": {"name": "r²SCAN", "program": "dft", "known_error": "In our tests its isomer shifts missed 27 measured ones by 0.12 mm/s on average, and its splittings were typically a quarter off, and too large for tin(II)."}, "notes": ["The parameters are for atoms at rest. Velocities are for the γ ray of 23.87 keV. The splitting has the sign of eQVzz, for the excited level's tabulated quadrupole moment Q of −132 mb (Stone, IAEA, INDC(NDS)-0833, 2021).", "The isomer shift is against CaSnO₃ or SnO₂, from the density at the nucleus by a straight line that is fitted to the measured shifts of 27 sites. How well it ranks similar crystals hasn't been tested.", "Spin–orbit coupling is left out, which can move the gradients at and beside Sn. In our tests it moved some heavy elements' by next to nothing, and Bi's in Bi₂Se₃ by over half."], "caution": "The crystal's structure or ground state is in some doubt; see the notes after the results.", "values": {"sites": {"Sn": {"isomer_shift_mm_per_s": 1.95, "quadrupole_splitting_mm_per_s": 0.57, "Vzz_1e21_V_per_m2": -6.87, "asymmetry": 0, "Vzz_axis": "along c"}}}, "structure": {"cell": {"a": 4.619, "c": 20.735}, "sites": [["Ba", "2a", 0, 0, 0], ["Ba", "2b", 0, 0, 0.25], ["Ga", "4f", "1/3", "2/3", 0.1475], ["Sn", "4f", "1/3", "2/3", 0.6161]], "relaxed_in": "r²SCAN", "starting_structure": "a calculated one from the Alexandria database"}, "ground_state": {"method": "r²SCAN", "program": "dft", "energy_above_hull_meV_per_atom": 0, "magnetic_order": "none"}, "notes_on_the_results": {"notes": ["By Löwdin's projections, Sn's valence shell holds 1.27 s and 2.80 p electrons, of which the p orbital along the axis of Vzz holds 1.04 electrons, and the two across it 0.88 each on average. These counts move charge from anions to cations, so they compare only between sites with like neighbours, and to about 0.03 electron. In our tests an imbalance of under 0.2 electron followed the gradient poorly. In a few test crystals an s electron was worth about +3.6 mm/s of shift, and a p electron −0.4.", "The remaining notes are on the crystal's structure and ground state.", "Learned potentials relaxed some other structures of this formula and put them higher, and DFT didn't calculate them, so one may still be lower."]}, "run_times": {"this_property": ["r²SCAN single point with electric field gradients (12 atoms, 588 k-points): 13 s on 16 vCPUs (AMD EPYC).", "r²SCAN single point with electric field gradients (12 atoms, 363 k-points): 22 s on 4 vCPUs (AMD EPYC).", "r²SCAN single point (12 atoms, 363 k-points): 33 s on 4 vCPUs (AMD EPYC).", "Together these used 7.1 vCPU-minutes."]}}